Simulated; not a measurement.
{"formula": "CaLaAg", "space_group": "I4mm", "property": "relaxed structure and formation energy", "method": {"name": "r²SCAN", "program": "dft", "known_error": "On alloys and other crystals with few anions or none in our tests, it missed measured formation enthalpies by 0.05 eV per atom and volumes by 1.5% on average. Its competing phases and elements may have used any of our builds. Put on one zero, their energies agreed within 0.13 meV per atom in nine of ten, but about one magnetic run in fifty ended in another state."}, "notes": ["A learned potential took the relaxation's first steps, and DFT finished it. No distortion of lower symmetry was looked for, except any that an order of spins or orbitals brings, so the crystal may be unstable against one.", "In our tests the cohesive energies of 22 transition metals missed by 0.4 eV per atom on average, and a compound carries its elements' errors in proportion.", "The states at the Fermi level are averaged over about 0.1 eV."], "values": {"formation_energy_eV_per_atom": null, "energy_above_hull_meV_per_atom": null, "cohesive_energy_eV_per_atom": 3.11, "band_gap_eV": 0.0, "states_at_fermi_level_per_eV_per_atom": 0.78, "unenhanced_sommerfeld_coefficient_mJ_per_K2_per_mol_of_atoms": 1.85, "density_g_per_cm3": 5.02, "volume_Å3_per_atom": 31.64, "magnetic_order": "antiferromagnetic", "kind_of_order_is_decided_in_this_method": true, "net_moment_μB_per_formula_unit": 0.0, "dimensions_of_bonding": 3, "is_polar": true, "nearest_neighbours_Å": {"Ca–Ag": 3.19, "La–Ag": 3.25}, "neighbours": {"Ca": "4 Ag at 3.19 Å, 4 Ca at 3.71 Å and 5 La (1 at 3.73 and 4 at 4.11 Å)", "La": "4 Ag at 3.25 Å, 4 La at 3.71 Å and 5 Ca (1 at 3.73 and 4 at 4.11 Å)", "Ag": "4 Ca at 3.19 Å, 4 La at 3.25 Å and 4 Ag at 3.71 Å"}, "lowest_mixture_of_other_formulas": [{"formula": "Ca5Ag3", "space_group": "I4/mcm", "share_of_atoms": 0.381, "formation_energy_eV_per_atom": -0.257, "structure_is_from": "the Materials Project"}, {"formula": "CaLaAg2", "space_group": "Fm-3m", "share_of_atoms": 0.381, "formation_energy_eV_per_atom": -0.302, "structure_is_from": "the Materials Project"}, {"formula": "La", "share_of_atoms": 0.238}], "energy_above_that_mixture_meV_per_atom": null}, "structure": {"cell": {"a": 3.708, "c": 13.804}, "sites": [["Ca", "2a", 0, 0, 0], ["La", "2a", 0, 0, 0.2705], ["Ag", "2a", 0, 0, 0.632]], "relaxed_in": "r²SCAN", "before_relaxation": {"source": "a calculated one from the Alexandria database", "space_group": "I4mm", "cell": {"a": 3.717, "c": 13.631}, "sites": [["Ca", "2a", 0, 0, 0], ["La", "2a", 0, 0, 0.2772], ["Ag", "2a", 0, 0, 0.634]]}}, "notes_on_the_results": {"notes": ["The hull is built from a list of measured and predicted phases of these elements, in the same method. Most of those were relaxed by a learned potential and then loosely by DFT, which in a few left the potential's cell as it was. Unlike the crystal, the competing phases and elements weren't searched for opposed orders of spins that no one atom holds, which could lower some of them.", "The formation energy is relative to fcc Ca, double hcp La and fcc Ag. The magnetic state that is counted for La may not be the lowest in this method, and a lower one would raise the formation energy.", "Another structure of this formula, one built by analogy with a form of LaMgAg, in space group P-62m, lies 30 meV per atom above the crystal.", "Each spin is spread over several atoms or lies between them. The spin density's absolute value adds up to 0.61 μB per formula unit, and the moments within atomic spheres, without their signs, to 0.18. The state that counts as parallel spins has a net moment of 0.59 μB per formula unit. DFT often gives a metal weak moments that the real one lacks, so this one's may not be real."]}, "run_times": {"relaxation_and_ground_state": ["The learned potential PET-MAD, first guess at the structure, which DFT may not use (3 atoms): 16 s on 4 vCPUs (AMD EPYC).", "r²SCAN single point, 7 runs: from 4 s (3 atoms, 400 k-points, light settings) to 28 s (6 atoms, 200 k-points, spin-polarised, light settings) on 4 vCPUs, summing to 97 s.", "r²SCAN single point, 2 runs (6 atoms, spin-polarised): 36 s (288 k-points, light settings) and 4.3 min (1,600 k-points) on 16 vCPUs (Intel Xeon).", "r²SCAN relaxation (3 atoms, 400 k-points, spin-polarised, 5 steps): 16 s on 4 vCPUs (AMD EPYC).", "r²SCAN relaxation, 3 runs (3 atoms): from 21 s (3,200 k-points, 5 steps) to 63 s (3,200 k-points, spin-polarised, 5 steps) on 16 vCPUs (Intel Xeon), summing to 2.3 min.", "r²SCAN single point, 14 runs (spin-polarised): from 14 s (3 atoms, 144 k-points, light settings) to 5.5 min (6 atoms, 1,176 k-points) on 4 vCPUs (Intel Xeon), summing to 25 min.", "r²SCAN single point (6 atoms, 1,600 k-points, spin-polarised): 2.1 min on 16 vCPUs (Intel Xeon).", "r²SCAN single point, 2 runs (6 atoms, spin-polarised): 7.2 min (3,200 k-points) and 7.9 min (1,600 k-points) on 4 vCPUs (Intel Xeon).", "r²SCAN single point (6 atoms, 3,200 k-points, spin-polarised): 6.8 min on 16 vCPUs (Intel Xeon).", "r²SCAN single point, with its SCF unconverged (6 atoms, 3,200 k-points, spin-polarised): 42 min on 4 vCPUs (Intel Xeon).", "r²SCAN relaxation (6 atoms, 1,176 k-points, spin-polarised, 4 steps): 4.1 min on 4 vCPUs (Intel Xeon).", "r²SCAN single point with band energies (6 atoms, 1,176 k-points, bands at 141 k-points, spin-polarised): 2.5 min on 4 vCPUs (Intel Xeon).", "Together these used 10 vCPU-hours."]}}